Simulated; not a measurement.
{"formula": "LiCaNiF6", "space_group": "P-31c", "property": "vacancy", "of": {"defect": "Li vacancy", "charge": 0}, "method": {"name": "r²SCAN+U (U = 2.4 eV on Ni) supercell, relaxed in a fixed cell", "program": "dft", "known_error": ""}, "notes": ["It is in an antiferromagnetic supercell of 72 atoms that repeats every 10.2 Å.", "In the compound the chemical potential of Li is at most its element's, and wherever it is lower, the vacancy costs less by as much.", "Only the neutral defect was calculated, though in a crystal with a gap a charged one may cost less.", "The remaining notes are on the crystal's structure and ground state.", "In our tests on five chlorides and bromides, the gap in r²SCAN with a U was up to 1.5 eV too narrow. We have tested no fluoride, whose gap may be several eV too narrow.", "r²SCAN+U can choose the wrong magnetic order, or give one to a crystal that really has none."], "caution": "The crystal's structure or ground state is in some doubt; see the notes after the results.", "structure": {"cell": {"a": 5.077, "c": 9.73}, "sites": [["Li", "2c", "1/3", "2/3", 0.25], ["Ca", "2b", 0, 0, 0], ["Ni", "2d", "2/3", "1/3", 0.25], ["F", "12i", 0.0159, 0.3648, 0.6408]], "relaxed_in": "r²SCAN+U (U = 2.4 eV on Ni)", "starting_structure": "a calculated one from the Materials Project"}, "values": {"formation_energy_with_its_atom_put_in_its_element_eV": 6.29, "element_as": "bcc Li (space group Im-3m)", "change_of_net_moment_muB": 3.0}, "ground_state": {"method": "r²SCAN+U", "program": "dft", "energy_above_hull_meV_per_atom": 23, "magnetic_order": "antiferromagnetic", "kind_of_order_is_decided_in_this_method": false}, "notes_on_the_results": {"notes": ["Relaxing moves the nearest atoms: 6 F by 0.13 Å outwards on average.", "The crystal's gap in r²SCAN+U is 1.93 eV, and the vacancy leaves no level deep in it, and no free electrons or holes. Its filled levels lie up to about 0.2 eV above the valence band.", "If Li's charge in the crystal is +1, as was assumed, its vacancy leaves one hole. A U can hold it on single atoms, so relaxations were started with it on chosen atoms, and with none chosen. In the lowest, it goes mainly to 1 Ni at 2.9 Å from the empty site. The moment within that atom's sphere is 0.0 μB, against 2.2 in the crystal. Of the three starts, two ended in that state. The start on 1 Ni at 2.9 Å ended with it on 1 Ni at 2.9 Å, 1.10 eV higher, and with a net moment of 1.0 μB in the cell against the lowest's 3.0. No start put a hole on an anion. Other placements may be lower.", "A learned potential (PET-OMat) gave DFT its first guess. It also pushed the atoms around this vacancy to look for other minima, and the lowest that it reached in that way led DFT to the form that counts. Such a search can miss a still lower one. Also relaxed: the same site from its first guess, 1.15 eV higher (its largest move is F's 0.15 Å).", "The remaining notes are on the crystal's structure and ground state.", "Another structure of this formula, one from the Materials Project in space group Cc, which starts out like the crystal and relaxes to a lower minimum that is 2% smaller in volume, lies 10 meV per atom below the crystal.", "The magnetic order is undecided, since the lowest states are too close to rank with confidence.", "The gap depends on the order: in r²SCAN+U and on the same k-points, another state, with a net moment of 3.0 μB per formula unit, has a gap that is 0.05 eV narrower."]}, "run_times": {"this_property": ["The learned potential PET-OMat, relaxations of a supercell with a vacancy (71 atoms, 1 defect position): 51 s on 16 vCPUs (Intel Xeon).", "r²SCAN+U relaxation in a fixed cell, 7 runs (9 k-points, spin-polarised): from 2.2 min (72 atoms, 5 steps) to 10 min (71 atoms, 15 steps) on 16 vCPUs (Intel Xeon), summing to 40 min.", "r²SCAN+U single point, 2 runs (18 atoms, spin-polarised): 25 s (36 k-points) and 63 s (108 k-points) on 4 vCPUs (Intel Xeon).", "r²SCAN+U single point (71 atoms, 3×3×3 k-mesh, spin-polarised): 1.9 min on 16 vCPUs (Intel Xeon).", "Together these used 12 vCPU-hours.", "Its runs, timed or not, include those on the perfect crystal, but not any shared ones behind its element's energy."]}}